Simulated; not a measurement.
{"formula": "LiHgO", "space_group": "C2/m", "property": "orbital make-up of the electronic states", "method": {"name": "r²SCAN+rVV10, with Löwdin's projections of the states", "program": "our DFT code", "known_error": "In our tests on 61 crystals, our DFT code and VASP agreed within 0.05 eV on a centre and 1 point on a share nine times in ten, but another choice of orbitals often changes a share by 10 to 60% of itself, and typically moves a centre by 0.1 eV, or by 0.3 for an early metal's d and 0.7 for a metal's p."}, "notes": ["Our DFT code projects the states on free atoms' orbitals, made orthogonal by Löwdin's method, and our own script averages over energy, so counts and shares are approximate.", "A shell's centre is the mean energy of the middle 80% of its filled states, over all its element's atoms, and its marks are the means around their 10% and 90% points. Its count includes its share of the bonds, so a formally empty shell has one too.", "What a shell has below the lowest energy that is counted, as in the 2s bands of N, O and F, is left out, so its count can be short.", "Energies are from the valence-band top, and states are counted down to −12 eV, or −17 for Hg 5d. A shell may have gaps between its marks, so its centre is a mean and needn't be a level. Weight in a distant band can pull a mark far out, and the centre too.", "The shares of the highest filled and the lowest empty state are means over any states that are degenerate with them. Those within 0.3 eV can differ, since a flatter band nearby can outweigh that state.", "These states are calculated without spin–orbit coupling, which would split Hg 5d.", "The remaining notes are on the crystal's structure and ground state.", "The gap in r²SCAN+rVV10 is typically 20 to 30% too narrow, by our tests."], "caution": "Some of these results are doubtful; see the notes after them.", "values": {"filled_shells": {"Hg 5d": {"electrons_per_atom": 9.8, "centre_eV": -6.09, "lower_mark_eV": -7.1, "upper_mark_eV": -4.8}, "O 2p": {"electrons_per_atom": 5.3, "centre_eV": -1.91, "lower_mark_eV": -5.1, "upper_mark_eV": -0.8}}, "shares_within_0.3_eV_of_the_valence_band_top_percent": {"O 2p": 65, "Hg 5d": 3, "the rest": 31}, "shares_within_0.3_eV_of_the_conduction_band_bottom_percent": {"O 2p": 19, "Hg 5d": 5, "the rest": 76}, "shares_of_the_highest_filled_state_percent": {"O 2p": 65, "Hg 5d": 3, "the rest": 32}, "shares_of_the_lowest_empty_state_percent": {"O 2p": 18, "Hg 5d": 5, "the rest": 77}}, "structure": {"cell": {"a": 11.035, "b": 3.31, "c": 5.183, "beta": 116.11}, "sites": [["Li", "4i", 0.1739, 0, 0.4981], ["Hg", "4i", 0.4076, 0, 0.0895], ["O", "4i", 0.2874, 0, 0.3061]], "relaxed_in": "r²SCAN+rVV10", "starting_structure": "a calculated one from the Open Quantum Materials Database"}, "ground_state": {"method": "r²SCAN+rVV10", "program": "our DFT code", "energy_above_hull_meV_per_atom": 124, "magnetic_order": "none"}, "notes_on_the_results": {"notes": ["The rest of the states lies in shells that aren't named, such as most elements' outer s, or in no orbital, as between the atoms. At the conduction-band bottom it is so large that the named shells are a poor description. Most metals' empty p shells aren't projected on, so their neighbours' counts and shares take in part of that weight.", "The remaining notes are on the crystal's structure and ground state.", "The crystal's relaxation moved far from the starting structure."]}, "run_times": {"this_property": ["Our DFT code, r²SCAN+rVV10 single point with density of states (6 atoms, 384 k-points, 3,888-point k-mesh for the density of states): 21 s on 16 vCPUs (Intel Xeon)."]}}